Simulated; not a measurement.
{"formula": "Pr2O3", "space_group": "P-3m1", "property": "electronic permittivity and Born charges", "method": {"name": "HSE06 perturbation theory, with the ions held, on the structure from r²SCAN", "program": "our DFT code", "known_error": "In our tests of HSE06 on 19 crystals without moments, the electronic permittivity was typically 2% from the measured one, and at worst 35% too low, but no tested crystal had 4f in the core."}, "notes": ["The indices and the reflectance, at normal incidence, hold well below the gap and above the vibrations, and the polarisability is by Clausius and Mossotti's relation. A single permittivity is a mean over directions, and the single index and the reflectance follow from the mean electronic permittivity. The principal indices are listed lowest first, and the birefringence is their spread.", "Tensors have x along a and y in the plane of a and b, and a Born tensor is that of the atom at its site's listed position, with a row for each direction of the field. An element's sites are numbered in the structure's order.", "The structure's stability wasn't tested in HSE06.", "The remaining notes are on the crystal's structure and ground state.", "Pr is calculated as trivalent, with its 4f electrons held in the core, so their moment and levels are left out. Its PAW file is pslibrary's, regenerated with an added f projector that was set by agreement with VASP.", "Pr's filled 4f level can really lie above the anions' bands, and narrow the gap greatly.", "The gap in r²SCAN is usually too narrow, unless a real 4f level lies inside it."], "values": {"electronic_permittivity": 4.17, "refractive_index": 2.04, "principal_refractive_indices": [2.018, 2.052, 2.052], "birefringence": 0.034, "reflectance_below_the_gap": 0.117, "electronic_polarisability_Å3_per_formula_unit": 9.8, "electronic_permittivity_tensor": [[4.21, 0, 0], [0, 4.21, 0], [0, 0, 4.07]], "born_charges_e": [{"site": "Pr", "mean": 3.91, "tensor": [[4.02, 0, 0], [0, 4.02, 0], [0, 0, 3.68]]}, {"site": "O1", "mean": -2.59, "tensor": [[-2.65, 0, 0], [0, -2.65, 0], [0, 0, -2.47]]}, {"site": "O2", "mean": -2.61, "tensor": [[-2.7, 0, 0], [0, -2.7, 0], [0, 0, -2.45]]}]}, "structure": {"cell": {"a": 3.895, "c": 6.086}, "sites": [["Pr", "2d", "1/3", "2/3", 0.2476], ["O", "1a", 0, 0, 0], ["O", "2d", "1/3", "2/3", 0.6453]], "relaxed_in": "r²SCAN", "starting_structure": "a calculated one from the Materials Project"}, "ground_state": {"method": "r²SCAN", "program": "our DFT code", "energy_above_hull_meV_per_atom": 0, "magnetic_order_without_4f_moments": "none"}, "run_times": {"this_property": ["Our DFT code, HSE06 single point (5 atoms, 36 k-points): 9 s on 16 vCPUs (Intel Xeon).", "Our DFT code, HSE06 DFPT permittivity and Born charges with their ground state (5 atoms, 36 k-points, 96-point k-mesh for the field's response in a reduced basis, 768-point k-mesh for the sum of the electric susceptibility, 3×3×3 k-mesh for the exact exchange in that response): 6.9 min on 16 vCPUs (Intel Xeon).", "Together these used 1.9 vCPU-hours."]}}